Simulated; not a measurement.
{"reaction": "Si(hmds)(OMe)3 → Si(OMe)3 + hmds", "what": "Loss of hmds from (bis(trimethylsilyl)amino)trimethoxysilane as a radical, in the gas", "ligands": {"hmds": "bis(trimethylsilyl)amido", "OMe": "methoxo"}, "about": "Each species is calculated as one uncharged molecule in vacuum, in its lowest form found, whatever its form in a real solid, liquid or vapour. Molecules are chosen to fill series, and some have never been made.", "series": ["Loss of hmds from M(hmds)(OMe)3 as a radical, in the gas", "Loss of X from Si(OMe)3X as a radical, in the gas", "Loss of hmds from Si(hmds)Z3 as a radical, in the gas"], "method": {"program": "The DFT code, in Gaussian basis sets, with all electrons and scalar relativity (X2C).", "structures": "Shapes, conformers and spins were searched with the learned potential OrbMol-v2. The lowest few of each spin were then relaxed in PBE0-D3(BJ), which also gave the harmonic vibrations. That used x2c-TZVPPall on C and H, and the energies' basis on other atoms.", "energies": "Single points on those structures, each with a search for lower electronic states, in x2c-TZVPPall (quadruple zeta from K on) with added diffuse functions, and with no counterpoise correction. Open shells are unrestricted, and so is a singlet where that lowers it. Each species has the spin that is lowest in ωB97M-V, which is the main method. ωB97M(2) is a double hybrid.", "CCSD(T)": "On restricted Hartree–Fock orbitals, in x2c-TZVPPall, plus MP2's change on going to x2c-QZVPPall with added diffuse functions. Hf to Hg instead have cc-pwCVTZ-PP and cc-pwCVQZ-PP, with core potentials. The valence is correlated, with any shells just under it, and the rest is frozen. It isn't extrapolated to a complete basis.", "thermal_terms": "An ideal gas at 1 bar, of rigid rotors with PBE0-D3(BJ)'s unscaled harmonic vibrations. The entropy of modes under about 100 cm⁻¹ is damped by Grimme's formula. Only one conformer counts, so entropies and free energies of floppy molecules are rough. All the methods share these terms, and the spin–orbit shift.", "charges_and_bond_orders": "Intrinsic charges and spin populations come from the DFT code's own form of intrinsic atomic orbitals, and bond orders are Wiberg–Mayer indices in similar orbitals.", "spin_orbit_coupling": "Only degenerate radicals' first-order lowering is counted, from their PBE0 orbitals, or for a free atom from the DFT code's built-in PBE atom."}, "check_against_measurements": "This reaction counts as unchecked, as the check had too few cases like it. On 36 measured main-group bond enthalpies (nearly all to H, halogens or alkyls, and none of them to Ga or In), ωB97M-V is off by a mean of 10 kJ/mol (3.1%), and passes the marks that were set beforehand.", "check_of_the_search": "Of 139 random reactions that were searched again, with 2.5 times the effort and other random starts, 0 of 263 species and 2 of 32 saddles came out over 4 kJ/mol lower. The largest fall in a barrier was 41 kJ/mol (13%). The reaction enthalpies moved by a mean of 0.1 kJ/mol (0.04%). That leaves out 1 whose repeat hadn't ended.", "products_less_reactants": {"enthalpy_at_298_K_kJ_per_mol": {"ωB97M-V": 518.4, "PBE0-D3(BJ)": 486.9, "r²SCAN-D4": 468.5, "ωB97M(2)": 512.5, "CCSD(T)": 512.2}, "agreement": "The 5 values agree on its sign. They span 50 kJ/mol, or 10% of ωB97M-V's.", "its_parts_kJ_per_mol": {"ωB97M-V electronic energy": 530.2, "spin–orbit shift": 0.0, "PBE0-D3(BJ) zero-point energy": -15.3, "heating to 298 K": 3.5}, "PBE0-D3(BJ)_entropy_at_298_K_J_per_mol_K": 236, "ωB97M-V_Gibbs_energy_at_1_bar_kJ_per_mol": {"298 K": 448, "500 K": 400, "700 K": 352}, "D3(BJ)_dispersion's_part_of_PBE0's_value_kJ_per_mol": 44.2}, "the_broken_bond_in_PBE0-D3(BJ)": {"ligand": "hmds", "distances_Å": {"Si–N": 1.71}, "bond_order": 0.85, "relaxed_force_constant_N_per_m": 418, "ligand's_intrinsic_charge_e": -0.36, "ligand's_Bader_charge_e": -0.76, "electronic_energy_to_part_the_unrelaxed_fragments_kJ_per_mol": 525, "their_relaxation_afterwards_kJ_per_mol": {"the rest": -10, "the ligand": -17}}, "ceilings_on_the_rate": {"method": "A rough ceiling, as no path was searched: the equilibrium constant, times the rate at which the two products would rejoin if every collision of hard spheres 5 Å across did so, and at most kT/h. A barrier to rejoining, a change of spin or the need to line up makes the real rate lower, perhaps by powers of ten. It's the forward rate alone, in the high-pressure limit, so a small molecule at a reactor's pressure can be far slower, and a surface far faster. The rates aren't checked against measurements, and an error of 10 kJ/mol changes one 8-fold at 300 °C. The methods share their entropies, whose error can be tenfold too, and isn't in the spread.", "200 °C": {"log10_of_the_rate_per_s": {"ωB97M-V": -35.2, "PBE0-D3(BJ)": -31.7, "r²SCAN-D4": -29.7, "ωB97M(2)": -34.5, "CCSD(T)": -34.5}, "spread_across_methods_in_powers_of_ten": 5.5, "in_ωB97M-V": {"set_by": "the products' parting", "ΔH_kJ_per_mol": 517, "log10_of_the_prefactor_of_exp(−ΔH/RT)_per_s": 21.9}}, "300 °C": {"log10_of_the_rate_per_s": {"ωB97M-V": -25.2, "PBE0-D3(BJ)": -22.4, "r²SCAN-D4": -20.7, "ωB97M(2)": -24.7, "CCSD(T)": -24.7}, "spread_across_methods_in_powers_of_ten": 4.6, "in_ωB97M-V": {"set_by": "the products' parting", "ΔH_kJ_per_mol": 516, "log10_of_the_prefactor_of_exp(−ΔH/RT)_per_s": 21.8}}, "400 °C": {"log10_of_the_rate_per_s": {"ωB97M-V": -18.2, "PBE0-D3(BJ)": -15.8, "r²SCAN-D4": -14.4, "ωB97M(2)": -17.8, "CCSD(T)": -17.8}, "spread_across_methods_in_powers_of_ten": 3.9, "in_ωB97M-V": {"set_by": "the products' parting", "ΔH_kJ_per_mol": 515, "log10_of_the_prefactor_of_exp(−ΔH/RT)_per_s": 21.7}}}, "species": [{"species": "Si(hmds)(OMe)3", "name": "(bis(trimethylsilyl)amino)trimethoxysilane", "formula": "C9H27NO3Si3", "spin": "singlet", "starts_relaxed": {"by the learned potential": 48, "by DFT, until clearly higher": 2}, "in_PBE0-D3(BJ)": {"bonds_to_the_centre": [{"ligand": "hmds", "count": 1, "distances_Å": {"Si–N": 1.71}, "bond_order": 0.85, "relaxed_force_constant_N_per_m": 418, "ligand's_intrinsic_charge_e": -0.36}, {"ligand": "OMe", "count": 3, "distances_Å": {"Si–O": 1.632}, "bond_order": 0.76, "relaxed_force_constant_N_per_m": 475, "ligand's_intrinsic_charge_e": -0.45}], "angles_degrees": {"N–Si–O": [106, 114], "O–Si–O": [102, 110]}, "centre's_charge_e": {"intrinsic": 1.72, "Bader": 3.24}, "dipole_moment_D": 0.94, "highest_filled_level_eV": -7.12, "orbital_gap_eV": 6.82, "zero_point_energy_kJ_per_mol": 943.3, "entropy_at_298_K_J_per_mol_K": 720, "strongest_harmonic_infrared_bands_[cm⁻¹,km/mol]": [[866, 216], [941, 661], [991, 586], [1136, 355], [1215, 211]], "atoms_Å": "Si 0.000 0.000 0.000; C 1.359 -3.048 -1.533; Si 2.219 -2.007 -0.238; C 3.260 -3.175 0.796; C 3.422 -0.806 -1.017; N 1.026 -1.151 0.738; Si 0.737 -1.535 2.431; C -0.464 -0.319 3.191; C -0.013 -3.245 2.584; C 2.309 -1.425 3.447; H 2.089 -3.584 -2.144; H 0.712 -3.791 -1.058; H 0.748 -2.431 -2.191; H 3.961 -2.644 1.440; H 2.686 -3.870 1.410; H 3.850 -3.773 0.095; H 3.909 -0.204 -0.245; H 4.202 -1.349 -1.556; H 2.923 -0.134 -1.715; H -0.051 0.689 3.246; H -0.670 -0.654 4.212; H -1.411 -0.263 2.654; H -1.018 -3.258 2.154; H 0.576 -4.011 2.077; H -0.100 -3.532 3.636; H 2.901 -0.553 3.160; H 2.942 -2.308 3.364; H 2.039 -1.308 4.499; C 1.327 2.125 0.891; O 0.093 1.492 0.653; H 1.128 3.132 1.259; H 1.929 2.199 -0.021; H 1.913 1.586 1.643; C -0.170 0.926 -2.499; O 0.434 0.044 -1.580; H -1.250 0.761 -2.561; H 0.000 1.970 -2.219; H 0.268 0.749 -3.481; C -2.139 -1.522 -0.416; O -1.593 -0.342 0.125; H -1.587 -2.410 -0.091; H -2.133 -1.499 -1.510; H -3.171 -1.609 -0.075"}}, {"species": "Si(OMe)3", "name": "trimethoxosilicon", "formula": "C3H9O3Si", "spin": "doublet", "⟨S²⟩_in_ωB97M-V": 0.751, "starts_relaxed": {"by the learned potential": 32, "by DFT, until clearly higher": 2}, "in_PBE0-D3(BJ)": {"bonds_to_the_centre": [{"ligand": "OMe", "count": 3, "distances_Å": {"Si–O": 1.635}, "bond_order": 0.82, "relaxed_force_constant_N_per_m": 456, "ligand's_intrinsic_charge_e": -0.45}], "angles_degrees": {"O–Si–O": [108]}, "centre's_charge_e": {"intrinsic": 1.34, "Bader": 2.45}, "centre's_intrinsic_spin_population": 0.73, "dipole_moment_D": 0.55, "highest_filled_level_eV": -5.62, "orbital_gap_eV": 3.81, "zero_point_energy_kJ_per_mol": 335.6, "entropy_at_298_K_J_per_mol_K": 427, "strongest_harmonic_infrared_bands_[cm⁻¹,km/mol]": [[823, 181], [1141, 726], [1209, 246], [3029, 204], [3098, 80]], "atoms_Å": "Si 0.000 0.000 0.000; C 1.445 -1.307 1.879; O 1.193 -0.985 0.527; H 1.682 -0.411 2.458; H 2.299 -1.983 1.908; H 0.588 -1.808 2.337; C 0.248 -0.805 -2.572; O 0.193 0.224 -1.608; H 0.373 -0.341 -3.551; H 1.093 -1.473 -2.386; H -0.674 -1.394 -2.581; C -0.594 2.602 0.453; O 0.165 1.447 0.743; H -0.453 2.915 -0.584; H -1.661 2.433 0.629; H -0.255 3.400 1.113"}}, {"species": "hmds", "name": "bis(trimethylsilyl)aminyl radical", "formula": "C6H18NSi2", "smiles": "C[Si](C)(C)[N][Si](C)(C)C", "spin": "doublet", "⟨S²⟩_in_ωB97M-V": 0.754}], "run_times": ["search over shapes, conformers and spins, with the learned potential OrbMol-v2, 3 runs (16 to 43 atoms): 36 to 487 s each on 4 vCPUs (AMD EPYC, Intel Xeon).", "PBE0-D3(BJ) relaxations and vibrations, in the DFT code (43 atoms): 526 s on 16 vCPUs (AMD EPYC).", "single points in four functionals, with PBE0's charges and bond orders, in the DFT code (43 atoms): 371 s on 16 vCPUs (AMD EPYC).", "PBE0-D3(BJ) relaxations and vibrations, in the DFT code, 2 runs (16 to 27 atoms): 60 to 251 s each on 8 vCPUs (AMD EPYC).", "single points in four functionals, with PBE0's charges and bond orders, in the DFT code, 2 runs (16 to 27 atoms): 38 to 218 s each on 8 vCPUs (AMD EPYC).", "CCSD(T) in a triple-zeta basis, and MP2 in a quadruple-zeta one, in the DFT code, 2 runs (27 to 43 atoms): 80 to 168 s each on one H200.", "CCSD(T) in a triple-zeta basis, and MP2 in a quadruple-zeta one, in the DFT code (16 atoms): 532 s on 16 vCPUs (AMD EPYC).", "PBE0-D3(BJ) single points of the two unrelaxed fragments, in the DFT code (27 atoms): 15 s on 16 vCPUs (AMD EPYC)."]}